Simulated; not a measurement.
{"formula": "Ba4AgInO", "space_group": "Cmcm", "property": "band gap", "method": {"name": "HSE06, without phonons or spin–orbit coupling", "program": "dft", "known_error": "In our tests HSE06 left no gap in two magnets that are measured to have one of about 1 eV or more."}, "notes": ["The calculation keeps the crystal's symmetry, so it could miss a gap that needs orbitals or charges to order, or atoms to pair."], "caution": "The crystal's structure or ground state is in some doubt; see the notes after the results.", "values": {"band_gap_eV": 0.0}, "structure": {"cell": {"a": 7.427, "b": 18.442, "c": 7.616}, "sites": [["Ba", "4c", 0, 0.065, 0.25], ["Ba", "4c", 0, 0.4154, 0.25], ["Ba", "8d", 0.25, 0.25, 0], ["Ag", "4c", 0, 0.8794, 0.25], ["In", "4c", 0, 0.6135, 0.25], ["O", "4c", 0, 0.2732, 0.25]], "relaxed_in": "r²SCAN", "starting_structure": "a calculated one from the Alexandria database"}, "ground_state": {"method": "r²SCAN", "program": "dft", "energy_above_hull_meV_per_atom": 98, "band_gap_eV": 0.0, "magnetic_order": "ferromagnetic", "kind_of_order_is_decided_in_this_method": false}, "notes_on_the_results": {"notes": ["Neither spin has a gap at the Fermi level in HSE06.", "The remaining notes are on the crystal's structure and ground state.", "The magnetic order is undecided, since no order with opposed spins was tried. DFT often gives a metal weak moments that the real one lacks, so this one's may not be real."]}, "run_times": {"this_property": ["HSE06 single point with band energies (14 atoms, 36 k-points, bands at 11 k-points, spin-polarised): 3.3 min on 32 vCPUs (Intel Xeon).", "PBEsol+U single point (14 atoms, 6 k-points, spin-polarised): 12 s on 4 vCPUs (Intel Xeon).", "HSE06 single point (14 atoms, 36 k-points, spin-polarised): 2.6 min on 32 vCPUs (AMD EPYC).", "Together these used 3.1 vCPU-hours."]}}